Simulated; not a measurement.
{"formula": "ZrCo", "space_group": "Pm-3m", "property": "relaxed structure and ground state", "method": {"name": "r²SCAN", "program": "VASP 6.6.1", "in_general": "The crystal is relaxed with density functional theory in VASP, a plane-wave PAW code, using r²SCAN, a meta-GGA functional, with spin. DFT starts from a learned potential's guess (PET-MAD or PET-OMat) where that lies near the starting structure, and from the starting structure too where the guess goes far. A few collinear magnetic orders are tried wherever a moment survives, and the relaxation keeps the starting symmetry unless such an order lowers it. All this is at 0 K, for perfectly ordered crystals, without zero-point energy, spin–orbit coupling, a Hubbard U or long-range dispersion forces. VASP gives the energies, forces and stresses, and our own optimiser moves the atoms and the cell, with the stress corrected for the finite cutoff.", "caveats": ["In our tests r²SCAN made most magnetic metals' net moments too large, a few by over half. A weak moment can be several times too large, and even a large one may not be real.", "r²SCAN puts the magnetic metals Cr, Fe and Co too low in energy beside many of their compounds, so one that has been made can seem unstable, most of all where that element is among its competing phases. In our tests, the formation energies of CoSb, Co₂P, Zr₂Co, HfCo₂, FeGe, FeSi and Cr₃Si lay about 0.1 to 0.2 eV per atom above measured ones, but those of Pt's alloys with Cr or Fe (CrPt₃, FePt, FePt₃ and Fe₃Pt) lay about as far below."]}, "notes": ["r²SCAN puts the magnetic metals Cr, Fe and Co too low in energy beside many of their compounds, so one that has been made can seem unstable, most of all where that element is among its competing phases. In our tests, the formation energies of CoSb, Co₂P, Zr₂Co, HfCo₂, FeGe, FeSi and Cr₃Si lay about 0.1 to 0.2 eV per atom above measured ones, but those of Pt's alloys with Cr or Fe (CrPt₃, FePt, FePt₃ and Fe₃Pt) lay about as far below.", "In our tests r²SCAN made most magnetic metals' net moments too large, a few by over half. A weak moment can be several times too large, and even a large one may not be real."], "structure": {"cell": {"a": 3.21}, "sites": [["Zr", "1a", 0, 0, 0], ["Co", "1b", 0.5, 0.5, 0.5]], "relaxed_in": "r²SCAN", "starting_structure": "a measured one from the Crystallography Open Database", "before_relaxation": {"space_group": "Pm-3m", "cell": {"a": 3.194}, "sites": [["Zr", "1a", 0, 0, 0], ["Co", "1b", 0.5, 0.5, 0.5]]}}, "values": {"volume_Å3_per_atom": 16.53, "density_g_per_cm3": 7.54, "formation_energy_eV_per_atom": -0.32, "cohesive_energy_eV_per_atom": 5.51, "band_gap_eV": 0.0, "magnetic_order": "ferromagnetic", "net_spin_moment_μB_per_formula_unit": 0.97, "largest_atomic_spin_moment_μB": 1.5}, "measured": ["Measured at an unlisted temperature: a = 3.194 Å (Vestnik Moskovskogo Universiteta, Khimiya 23, 35, 1968; COD 1524036). The relaxed volume is 1.5% larger."], "notes_on_the_results": {"notes": ["Relaxed ZrCo: space group Pm-3m, 2 atoms in the primitive cell, 16.53 Å³ per atom, 7.54 g/cm³", "Neighbours: Zr has 8 Co at 2.78 Å and 6 Zr at 3.21 Å. Co has 8 Zr at 2.78 Å and 6 Co at 3.21 Å.", "Formation energy: −0.320 eV per atom, from ω-Zr (space group P6/mmm, lower in r²SCAN than its usual form) and ferromagnetic fcc Co (space group Fm-3m, lower in r²SCAN than its usual form).", "Cohesive energy: 5.51 eV per atom, from free atoms. The elements' own are Zr 5.68, Co 4.70. These all leave out spin–orbit coupling, which usually lowers a free atom's energy more than a bound one's, and so would probably lower the crystal's cohesive energy by up to about 0.10 eV per atom.", "Magnetism: ferromagnetic, with a net moment of 0.97 μB per formula unit (μ₀M = 0.342 T). The moments within atomic spheres, whose radii are about 0.4 of each atom's shortest bond and so grow with it, are Zr −0.22, Co 1.50 μB.", "This is the lowest state found from six collinear starts. On the structure relaxed from parallel spins, rougher runs with fewer k-points give the states these energies in meV per Co, by the share of Co–Co pairs that are opposed: parallel, 0; 1/6 at 3.21 Å, +23; 1/3 at 3.21 Å, +73; 2/3 at 3.21 Å, +109; all at 3.21 Å, +132. With each relaxed and with the full k-points, the best other state lies 16.2 meV per Co higher. The best other state turns over less often than the simplest orders do, as with two layers up and two down, or unevenly, as with one spin in four. The lowest of those simplest orders lies at +74 meV per Co with the full k-points. The list leaves out the state without moments, which lies at +433.", "Band gap (r²SCAN): none, so it is a metal. The density of states at the Fermi level, averaged over about 0.1 eV, is 0.52 per eV per atom. Its spin polarisation is 56%, in favour of the majority spin."]}, "run_times": {"this_calculation": ["The learned potential PET-OMat, first guess at the structure, which DFT may not use (2 atoms): 5 s on 4 vCPUs (AMD EPYC).", "VASP, r²SCAN single point, 9 runs (light settings): from 52 s (2 atoms, 128 k-points, spin-polarised) to 18 min (8 atoms, 432 k-points, spin-polarised) on 4 vCPUs (AMD EPYC), summing to 32 min.", "VASP, r²SCAN single point (8 atoms, 864 k-points, spin-polarised): 17 min on 16 vCPUs (AMD EPYC).", "The learned potential PET-OMat, finite-difference Hessian to precondition DFT's relaxation, 5 runs: from 4 s (2 atoms) to 7 s (8 atoms) on 4 vCPUs, summing to 25 s.", "VASP, r²SCAN relaxation (2 atoms, 1,458 k-points, spin-polarised, 3 steps): 5.3 min on 4 vCPUs (AMD EPYC).", "VASP, r²SCAN relaxation, 4 runs (spin-polarised): from 97 s (2 atoms, 3,456 k-points, 2 steps) to 27 min (8 atoms, 864 k-points, 3 steps) on 16 vCPUs, summing to 49 min.", "VASP, r²SCAN single point with band energies (2 atoms, 3,456 k-points, bands at 140 k-points, spin-polarised): 3.0 min on 4 vCPUs (AMD EPYC).", "Together these used 20 vCPU-hours."]}}